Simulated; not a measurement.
{"material": "amorphous Ge₂Ta₂O₉ on GaN", "family": "amorphous insulators on GaN and silicon carbide", "design": {"channel": "GaN", "host": "Ge", "guest": "Ta", "share": 0.5, "nitrogen": 0}, "what": "one periodic stack of amorphous Ge₂Ta₂O₉ and GaN(0001), with two interfaces", "formula": "Ga120Ta16Ge16H18N120O81", "method": "Quenched from the melt with the learned potential PET-MAD, and partly relaxed in r²SCAN with the channel's inner planes held. The barriers use this stack's line-up, HSE06 edges for the channel, and dielectric-dependent PBE0 edges for the vibrating glass. The channel is two mirrored halves, whose backs are capped with hydrogen and face each other across a gap.", "check_against_measurements": {"summary": "Barriers for holes were compared with 18 photoemission values from three groups, mostly of simple oxides on GaN. A change of insulator within one group's values was 0.63 eV off, against 1.03 eV for predicting no change, but among the metal oxides alone it was hardly better than predicting no change. Barriers for electrons failed the same check (1.6 eV off, no better than no change), and oxynitrides, the interface's own dipole and the other properties are unchecked.", "properties": {"barrier for holes": {"bar": "missed, with an error in a change of 0.63 eV, where 0.5 was allowed and predicting no change gives 1.03", "least_change_taken_as_resolved": "0.65 eV"}}, "failed": {"barrier for electrons": "an error in a change of 1.63 eV, against a bar of 0.50 and 1.60 for predicting no change"}}, "known_limit": "Against 12 measured cases on GaN and SiC, ten of this method's conduction edges were within about 0.8 eV, as often high as low. MgO's was about 3 eV too low, and that of an oxide of Al and Ti 1.5 eV too high. So a change in the barrier for electrons between insulators was no better than predicting none.", "caveats": ["By our own rule, a cell is partly crystallised if its cations' strongest Bragg peak is over half a perfect crystal's. Glassy ones have 0.15 to 0.4 of it, and some lie between.", "The hybrid's gaps of these glasses can miss those of real films by about 2 eV either way. Silica's is 9.9 eV against a measured 8.9 (Afanas'ev and Stesmans, 2000), and MgO's barriers on GaN are 2.3 eV for holes and 0.1 for electrons, against a measured 1.2 and 2.8 (Supardan and colleagues, 2019)."], "against_photoemission": "This very pair wasn't compared. In the check's Ta₂O₅ on GaN, the insulator's conduction edge over the channel's valence edge is 0.78 eV above one group's measured value, and the barrier for holes is 0.44 eV above one group's measured value. This design may miss by another amount.", "quench_ps": 14.1, "partly_crystallised": false, "strongest_bragg_peak_of_the_cations": 0.285, "barriers_ev": {"electrons": 1.383, "holes": 1.921}, "r2scan_gap_at_one_k_point_ev": 2.43, "largest_force_left_ev_angstrom": 0.079, "structure_from_learned_potential": {"lattice_angstrom": [[9.567, 5.524, 0.0], [-9.567, 5.524, 0.0], [0.0, 0.0, 46.552]], "sites_fractional": [["Ga", 0.999, 0.5025, 0.6023], ["Ga", 0.1713, 0.8369, 0.6016], ["Ga", 0.9995, 0.0038, 0.6032], ["Ga", 0.1682, 0.3365, 0.6009], ["Ga", 0.333, 0.6667, 0.6035], ["Ga", 0.3336, 0.1658, 0.6022], ["Ga", 0.4992, 0.4986, 0.6025], ["Ga", 0.6683, 0.8347, 0.6026], ["Ga", 0.5021, 0.0042, 0.6022], ["Ga", 0.6683, 0.337, 0.6042], ["Ga", 0.8368, 0.6764, 0.6049], ["Ga", 0.8332, 0.1691, 0.6018], ["N", 0.1678, 0.6673, 0.5887], ["N", 0.3365, 0.0007, 0.588], ["N", 0.1671, 0.1671, 0.5888], ["N", 0.3346, 0.503, 0.5886], ["N", 0.4998, 0.8337, 0.5896], ["N", 0.5009, 0.333, 0.5892], ["N", 0.6671, 0.6677, 0.5897], ["N", 0.8339, 0.0019, 0.5885], ["N", 0.669, 0.1717, 0.5888], ["N", 0.8332, 0.5071, 0.5902], ["N", 0.0043, 0.8398, 0.5894], ["N", 0.9987, 0.3363, 0.5885], ["Ga", 0.1671, 0.6665, 0.547], ["Ga", 0.3338, 0.9999, 0.5466], ["Ga", 0.1665, 0.166, 0.5469], ["Ga", 0.3338, 0.5009, 0.5469], ["Ga", 0.4997, 0.833, 0.5474], ["Ga", 0.5004, 0.3332, 0.5473], ["Ga", 0.6671, 0.6667, 0.5475], ["Ga", 0.8336, 0.0001, 0.5469], ["Ga", 0.6671, 0.1677, 0.5471], ["Ga", 0.833, 0.5012, 0.5478], ["Ga", 0.0003, 0.8341, 0.5474], ["Ga", 0.9995, 0.3338, 0.5468], ["N", 0.0, 0.5, 0.5332], ["N", 0.1667, 0.8333, 0.5332], ["N", 0.0, 0.0, 0.5332], ["N", 0.1667, 0.3333, 0.5332], ["N", 0.3333, 0.6667, 0.5332], ["N", 0.3333, 0.1667, 0.5332], ["N", 0.5, 0.5, 0.5332], ["N", 0.6667, 0.8333, 0.5332], ["N", 0.5, 0.0, 0.5332], ["N", 0.6667, 0.3333, 0.5332], ["N", 0.8333, 0.6667, 0.5332], ["N", 0.8333, 0.1667, 0.5332], ["Ga", 0.0, 0.5, 0.4911], ["Ga", 0.1667, 0.8333, 0.4911], ["Ga", 0.0, 0.0, 0.4911], ["Ga", 0.1667, 0.3333, 0.4911], ["Ga", 0.3333, 0.6667, 0.4911], ["Ga", 0.3333, 0.1667, 0.4911], ["Ga", 0.5, 0.5, 0.4911], ["Ga", 0.6667, 0.8333, 0.4911], ["Ga", 0.5, 0.0, 0.4911], ["Ga", 0.6667, 0.3333, 0.4911], ["Ga", 0.8333, 0.6667, 0.4911], ["Ga", 0.8333, 0.1667, 0.4911], ["N", 0.1667, 0.6667, 0.4774], ["N", 0.3333, 1.0, 0.4774], ["N", 0.1667, 0.1667, 0.4774], ["N", 0.3333, 0.5, 0.4774], ["N", 0.5, 0.8333, 0.4774], ["N", 0.5, 0.3333, 0.4774], ["N", 0.6667, 0.6667, 0.4774], ["N", 0.8333, 1.0, 0.4774], ["N", 0.6667, 0.1667, 0.4774], ["N", 0.8333, 0.5, 0.4774], ["N", 0.0, 0.8333, 0.4774], ["N", 1.0, 0.3333, 0.4774], ["Ga", 0.1667, 0.6667, 0.4353], ["Ga", 0.3333, 1.0, 0.4353], ["Ga", 0.1667, 0.1667, 0.4353], ["Ga", 0.3333, 0.5, 0.4353], ["Ga", 0.5, 0.8333, 0.4353], ["Ga", 0.5, 0.3333, 0.4353], ["Ga", 0.6667, 0.6667, 0.4353], ["Ga", 0.8333, 1.0, 0.4353], ["Ga", 0.6667, 0.1667, 0.4353], ["Ga", 0.8333, 0.5, 0.4353], ["Ga", 0.0, 0.8333, 0.4353], ["Ga", 1.0, 0.3333, 0.4353], ["N", 0.0, 0.5, 0.4216], ["N", 0.1667, 0.8333, 0.4216], ["N", 0.0, 0.0, 0.4216], ["N", 0.1667, 0.3333, 0.4216], ["N", 0.3333, 0.6667, 0.4216], ["N", 0.3333, 0.1667, 0.4216], ["N", 0.5, 0.5, 0.4216], ["N", 0.6667, 0.8333, 0.4216], ["N", 0.5, 0.0, 0.4216], ["N", 0.6667, 0.3333, 0.4216], ["N", 0.8333, 0.6667, 0.4216], ["N", 0.8333, 0.1667, 0.4216], ["Ga", 0.0, 0.5, 0.3796], ["Ga", 0.1667, 0.8333, 0.3796], ["Ga", 0.0, 0.0, 0.3796], ["Ga", 0.1667, 0.3333, 0.3796], ["Ga", 0.3333, 0.6667, 0.3796], ["Ga", 0.3333, 0.1667, 0.3796], ["Ga", 0.5, 0.5, 0.3796], ["Ga", 0.6667, 0.8333, 0.3796], ["Ga", 0.5, 0.0, 0.3796], ["Ga", 0.6667, 0.3333, 0.3796], ["Ga", 0.8333, 0.6667, 0.3796], ["Ga", 0.8333, 0.1667, 0.3796], ["N", 0.1667, 0.6667, 0.3658], ["N", 0.3333, 1.0, 0.3658], ["N", 0.1667, 0.1667, 0.3658], ["N", 0.3333, 0.5, 0.3658], ["N", 0.5, 0.8333, 0.3658], ["N", 0.5, 0.3333, 0.3658], ["N", 0.6667, 0.6667, 0.3658], ["N", 0.8333, 1.0, 0.3658], ["N", 0.6667, 0.1667, 0.3658], ["N", 0.8333, 0.5, 0.3658], ["N", 0.0, 0.8333, 0.3658], ["N", 1.0, 0.3333, 0.3658], ["H", 0.3333, 1.0, 0.3439], ["H", 0.1667, 0.1667, 0.3439], ["H", 0.3333, 0.5, 0.3439], ["H", 0.5, 0.8333, 0.3439], ["H", 0.6667, 0.6667, 0.3439], ["H", 0.6667, 0.1667, 0.3439], ["H", 0.8333, 0.5, 0.3439], ["H", 0.0, 0.8333, 0.3439], ["H", 1.0, 0.3333, 0.3439], ["Ga", 0.0057, 0.5028, 0.0017], ["Ga", 0.1745, 0.8399, 0.9984], ["Ga", 0.0041, 0.0062, 0.9981], ["Ga", 0.1735, 0.339, 0.0018], ["Ga", 0.3375, 0.6693, 0.0005], ["Ga", 0.3391, 0.1694, 0.0008], ["Ga", 0.5046, 0.5028, 0.0], ["Ga", 0.6699, 0.8348, 0.0008], ["Ga", 0.5033, 0.0014, 0.0002], ["Ga", 0.6719, 0.3347, 0.0005], ["Ga", 0.8336, 0.6652, 0.9997], ["Ga", 0.8346, 0.1697, 0.0014], ["N", 0.1713, 0.6722, 0.0137], ["N", 0.3373, 0.0017, 0.0142], ["N", 0.1723, 0.1688, 0.0141], ["N", 0.3399, 0.5052, 0.0142], ["N", 0.5035, 0.8353, 0.014], ["N", 0.5051, 0.3366, 0.0136], ["N", 0.6714, 0.6696, 0.014], ["N", 0.8359, 0.0006, 0.0139], ["N", 0.6668, 0.1665, 0.0144], ["N", 0.8383, 0.5031, 0.0146], ["N", 0.0034, 0.8361, 0.011], ["N", 0.0038, 0.3372, 0.0152], ["Ga", 0.1675, 0.6679, 0.0556], ["Ga", 0.3338, 0.9999, 0.0557], ["Ga", 0.1671, 0.1663, 0.0557], ["Ga", 0.3344, 0.5009, 0.0559], ["Ga", 0.5006, 0.8338, 0.0558], ["Ga", 0.5008, 0.3339, 0.0556], ["Ga", 0.6674, 0.6671, 0.0557], ["Ga", 0.834, 0.9998, 0.0555], ["Ga", 0.6665, 0.1665, 0.0559], ["Ga", 0.834, 0.5005, 0.056], ["Ga", 0.0007, 0.8339, 0.0545], ["Ga", 0.0004, 0.334, 0.0563], ["N", 0.0, 0.5, 0.0695], ["N", 0.1667, 0.8333, 0.0695], ["N", 0.0, 0.0, 0.0695], ["N", 0.1667, 0.3333, 0.0695], ["N", 0.3333, 0.6667, 0.0695], ["N", 0.3333, 0.1667, 0.0695], ["N", 0.5, 0.5, 0.0695], ["N", 0.6667, 0.8333, 0.0695], ["N", 0.5, 0.0, 0.0695], ["N", 0.6667, 0.3333, 0.0695], ["N", 0.8333, 0.6667, 0.0695], ["N", 0.8333, 0.1667, 0.0695], ["Ga", 0.0, 0.5, 0.1116], ["Ga", 0.1667, 0.8333, 0.1116], ["Ga", 0.0, 0.0, 0.1116], ["Ga", 0.1667, 0.3333, 0.1116], ["Ga", 0.3333, 0.6667, 0.1116], ["Ga", 0.3333, 0.1667, 0.1116], ["Ga", 0.5, 0.5, 0.1116], ["Ga", 0.6667, 0.8333, 0.1116], ["Ga", 0.5, 0.0, 0.1116], ["Ga", 0.6667, 0.3333, 0.1116], ["Ga", 0.8333, 0.6667, 0.1116], ["Ga", 0.8333, 0.1667, 0.1116], ["N", 0.1667, 0.6667, 0.1253], ["N", 0.3333, 1.0, 0.1253], ["N", 0.1667, 0.1667, 0.1253], ["N", 0.3333, 0.5, 0.1253], ["N", 0.5, 0.8333, 0.1253], ["N", 0.5, 0.3333, 0.1253], ["N", 0.6667, 0.6667, 0.1253], ["N", 0.8333, 1.0, 0.1253], ["N", 0.6667, 0.1667, 0.1253], ["N", 0.8333, 0.5, 0.1253], ["N", 0.0, 0.8333, 0.1253], ["N", 1.0, 0.3333, 0.1253], ["Ga", 0.1667, 0.6667, 0.1674], ["Ga", 0.3333, 1.0, 0.1674], ["Ga", 0.1667, 0.1667, 0.1674], ["Ga", 0.3333, 0.5, 0.1674], ["Ga", 0.5, 0.8333, 0.1674], ["Ga", 0.5, 0.3333, 0.1674], ["Ga", 0.6667, 0.6667, 0.1674], ["Ga", 0.8333, 1.0, 0.1674], ["Ga", 0.6667, 0.1667, 0.1674], ["Ga", 0.8333, 0.5, 0.1674], ["Ga", 0.0, 0.8333, 0.1674], ["Ga", 1.0, 0.3333, 0.1674], ["N", 0.0, 0.5, 0.1811], ["N", 0.1667, 0.8333, 0.1811], ["N", 0.0, 0.0, 0.1811], ["N", 0.1667, 0.3333, 0.1811], ["N", 0.3333, 0.6667, 0.1811], ["N", 0.3333, 0.1667, 0.1811], ["N", 0.5, 0.5, 0.1811], ["N", 0.6667, 0.8333, 0.1811], ["N", 0.5, 0.0, 0.1811], ["N", 0.6667, 0.3333, 0.1811], ["N", 0.8333, 0.6667, 0.1811], ["N", 0.8333, 0.1667, 0.1811], ["Ga", 0.0, 0.5, 0.2232], ["Ga", 0.1667, 0.8333, 0.2232], ["Ga", 0.0, 0.0, 0.2232], ["Ga", 0.1667, 0.3333, 0.2232], ["Ga", 0.3333, 0.6667, 0.2232], ["Ga", 0.3333, 0.1667, 0.2232], ["Ga", 0.5, 0.5, 0.2232], ["Ga", 0.6667, 0.8333, 0.2232], ["Ga", 0.5, 0.0, 0.2232], ["Ga", 0.6667, 0.3333, 0.2232], ["Ga", 0.8333, 0.6667, 0.2232], ["Ga", 0.8333, 0.1667, 0.2232], ["N", 0.1667, 0.6667, 0.2369], ["N", 0.3333, 1.0, 0.2369], ["N", 0.1667, 0.1667, 0.2369], ["N", 0.3333, 0.5, 0.2369], ["N", 0.5, 0.8333, 0.2369], ["N", 0.5, 0.3333, 0.2369], ["N", 0.6667, 0.6667, 0.2369], ["N", 0.8333, 1.0, 0.2369], ["N", 0.6667, 0.1667, 0.2369], ["N", 0.8333, 0.5, 0.2369], ["N", 0.0, 0.8333, 0.2369], ["N", 1.0, 0.3333, 0.2369], ["H", 0.3333, 1.0, 0.2588], ["H", 0.1667, 0.1667, 0.2588], ["H", 0.3333, 0.5, 0.2588], ["H", 0.5, 0.8333, 0.2588], ["H", 0.6667, 0.6667, 0.2588], ["H", 0.6667, 0.1667, 0.2588], ["H", 0.8333, 0.5, 0.2588], ["H", 0.0, 0.8333, 0.2588], ["H", 1.0, 0.3333, 0.2588], ["O", 0.0114, 0.539, 0.9612], ["O", 0.0971, 0.6548, 0.784], ["O", 0.3321, 0.1288, 0.6398], ["O", 0.3649, 0.2792, 0.6895], ["Ta", 0.9206, 0.6692, 0.8858], ["O", 0.6816, 0.8614, 0.6421], ["O", 0.1912, 0.1093, 0.8516], ["O", 0.8453, 0.4485, 0.7589], ["Ta", 0.5448, 0.8691, 0.9342], ["Ta", 0.4493, 0.0739, 0.732], ["Ta", 0.2683, 0.815, 0.7901], ["O", 0.4605, 0.4848, 0.848], ["O", 0.4702, 0.529, 0.7904], ["Ge", 0.7712, 0.5539, 0.7621], ["Ge", 0.4759, 0.4478, 0.676], ["O", 0.1515, 0.3244, 0.6396], ["O", 0.0453, 0.1636, 0.8102], ["O", 0.2422, 0.9377, 0.8129], ["O", 0.5059, 0.834, 0.6874], ["O", 0.0387, 0.847, 0.8738], ["O", 0.4762, 0.4927, 0.6408], ["O", 0.8547, 0.1795, 0.963], ["O", 0.7867, 0.8515, 0.7784], ["O", 0.9517, 0.8972, 0.8257], ["Ge", 0.7587, 0.2192, 0.7176], ["O", 0.505, 0.9872, 0.9599], ["O", 0.5564, 0.4821, 0.9039], ["O", 0.2172, 0.0462, 0.9096], ["O", 0.5174, 0.5194, 0.961], ["O", 0.5192, 0.7056, 0.9141], ["O", 0.7105, 0.3396, 0.9623], ["O", 0.3833, 0.7532, 0.8046], ["Ta", 0.0785, 0.2845, 0.7306], ["O", 0.6455, 0.492, 0.6875], ["O", 0.8795, 0.7106, 0.7445], ["O", 0.3084, 0.6632, 0.6435], ["O", 0.0599, 0.3501, 0.8576], ["O", 0.1649, 0.3426, 0.9631], ["O", 0.9562, 0.3674, 0.8024], ["Ge", 0.0945, 0.0224, 0.8817], ["O", 0.5375, 0.0227, 0.6412], ["O", 0.0114, 0.0979, 0.7409], ["Ge", 0.0055, 0.4752, 0.7718], ["Ge", 0.3, 0.1098, 0.6756], ["O", 0.3106, 0.224, 0.7975], ["O", 0.3259, 0.6827, 0.9608], ["O", 0.7797, 0.2109, 0.8798], ["Ta", 0.41, 0.5994, 0.824], ["O", 0.5976, 0.4537, 0.7519], ["O", 0.6278, 0.1139, 0.7442], ["O", 0.3577, 0.8494, 0.9166], ["Ta", 0.9537, 0.8578, 0.6742], ["O", 0.0289, 0.6868, 0.9192], ["O", 0.5239, 0.1524, 0.9124], ["Ge", 0.0703, 0.3265, 0.8202], ["O", 0.213, 0.8621, 0.9581], ["O", 0.0533, 0.2588, 0.6911], ["O", 0.4167, 0.5487, 0.694], ["Ge", 0.6974, 0.3696, 0.6792], ["O", 0.2724, 0.3473, 0.7442], ["Ge", 0.0132, 0.198, 0.951], ["Ta", 0.3521, 0.0333, 0.9334], ["O", 0.6443, 0.8147, 0.9605], ["O", 0.3003, 0.6171, 0.8547], ["O", 0.6774, 0.3381, 0.6431], ["O", 0.5956, 0.2145, 0.7007], ["O", 0.8603, 0.8689, 0.706], ["O", 0.9853, 0.0237, 0.6447], ["Ta", 0.6254, 0.6299, 0.9307], ["O", 0.0127, 0.0422, 0.9595], ["O", 0.0729, 0.9538, 0.7744], ["O", 0.1736, 0.5534, 0.9075], ["O", 0.8455, 0.3847, 0.6969], ["O", 0.8995, 0.2539, 0.7406], ["O", 0.3653, 0.151, 0.9619], ["Ta", 0.7762, 0.7598, 0.8154], ["O", 0.408, 0.1933, 0.7495], ["O", 0.1255, 0.4649, 0.7496], ["O", 0.8587, 0.7398, 0.6424], ["O", 0.0136, 0.5832, 0.8652], ["Ge", 0.1345, 0.525, 0.8703], ["O", 0.7994, 0.4466, 0.9097], ["Ta", 0.411, 0.3643, 0.7685], ["O", 0.6987, 0.9937, 0.9132], ["Ge", 0.3739, 0.665, 0.6787], ["O", 0.1248, 0.0139, 0.6862], ["O", 0.2355, 0.4513, 0.8092], ["O", 0.6135, 0.3324, 0.8645], ["Ge", 0.0064, 0.1926, 0.6559], ["O", 0.7603, 0.6228, 0.8558], ["Ge", 0.8392, 0.4937, 0.9474], ["Ta", 0.1932, 0.6866, 0.9348], ["O", 0.8004, 0.7115, 0.9098], ["O", 0.7732, 0.6048, 0.7981], ["Ge", 0.5924, 0.4808, 0.8668], ["O", 0.6131, 0.7507, 0.8292], ["O", 0.0022, 0.5203, 0.6422], ["O", 0.3499, 0.0085, 0.6965], ["O", 0.8413, 0.1599, 0.6425], ["Ge", 0.8569, 0.1198, 0.8959], ["Ta", 0.9211, 0.8999, 0.7495], ["Ta", 0.1467, 0.0613, 0.8116], ["O", 0.9324, 0.0228, 0.8815], ["Ge", 0.6738, 0.2759, 0.8937], ["O", 0.0037, 0.2375, 0.9149], ["Ta", 0.1134, 0.6708, 0.6651], ["Ta", 0.6439, 0.9777, 0.6642], ["O", 0.178, 0.8258, 0.6413], ["O", 0.7989, 0.6232, 0.9599], ["O", 0.7563, 0.0866, 0.6951], ["O", 0.3454, 0.9078, 0.7554], ["O", 0.0034, 0.722, 0.6871], ["O", 0.2191, 0.6437, 0.6943]]}, "structure_after_r2scan": {"lattice_angstrom": [[9.567, 5.524, 0.0], [-9.567, 5.524, 0.0], [0.0, 0.0, 46.552]], "sites_fractional": [["Ga", 0.9985, 0.501, 0.6023], ["Ga", 0.17, 0.8357, 0.6018], ["Ga", 0.9992, 0.0018, 0.6027], ["Ga", 0.1675, 0.335, 0.601], ["Ga", 0.3325, 0.6658, 0.6037], ["Ga", 0.3322, 0.1642, 0.602], ["Ga", 0.4984, 0.4974, 0.6027], ["Ga", 0.6675, 0.8332, 0.6025], ["Ga", 0.5014, 0.0025, 0.602], ["Ga", 0.6671, 0.335, 0.6041], ["Ga", 0.8355, 0.6739, 0.6043], ["Ga", 0.8321, 0.1671, 0.6016], ["N", 0.1672, 0.6664, 0.5888], ["N", 0.3357, 0.9992, 0.5881], ["N", 0.1662, 0.1661, 0.5885], ["N", 0.3336, 0.5019, 0.5888], ["N", 0.4993, 0.8324, 0.5895], ["N", 0.4998, 0.3317, 0.5893], ["N", 0.666, 0.6662, 0.5896], ["N", 0.8332, 0.0002, 0.5884], ["N", 0.6682, 0.1701, 0.5888], ["N", 0.8324, 0.5048, 0.5901], ["N", 0.0033, 0.838, 0.5892], ["N", 0.998, 0.3348, 0.5886], ["Ga", 0.1671, 0.6665, 0.5471], ["Ga", 0.3337, 0.9997, 0.5466], ["Ga", 0.1665, 0.1661, 0.5468], ["Ga", 0.3336, 0.5008, 0.547], ["Ga", 0.4996, 0.8329, 0.5474], ["Ga", 0.5002, 0.3331, 0.5473], ["Ga", 0.6668, 0.6666, 0.5474], ["Ga", 0.8334, 0.9999, 0.5468], ["Ga", 0.6669, 0.1676, 0.547], ["Ga", 0.8329, 0.5009, 0.5477], ["Ga", 0.0003, 0.834, 0.5472], ["Ga", 0.9995, 0.3337, 0.5468], ["N", 0.0, 0.5, 0.5332], ["N", 0.1667, 0.8333, 0.5332], ["N", 0.0, 0.0, 0.5332], ["N", 0.1667, 0.3333, 0.5332], ["N", 0.3333, 0.6667, 0.5332], ["N", 0.3333, 0.1667, 0.5332], ["N", 0.5, 0.5, 0.5332], ["N", 0.6667, 0.8333, 0.5332], ["N", 0.5, 0.0, 0.5332], ["N", 0.6667, 0.3333, 0.5332], ["N", 0.8333, 0.6667, 0.5332], ["N", 0.8333, 0.1667, 0.5332], ["Ga", 0.0, 0.5, 0.4911], ["Ga", 0.1667, 0.8333, 0.4911], ["Ga", 0.0, 0.0, 0.4911], ["Ga", 0.1667, 0.3333, 0.4911], ["Ga", 0.3333, 0.6667, 0.4911], ["Ga", 0.3333, 0.1667, 0.4911], ["Ga", 0.5, 0.5, 0.4911], ["Ga", 0.6667, 0.8333, 0.4911], ["Ga", 0.5, 0.0, 0.4911], ["Ga", 0.6667, 0.3333, 0.4911], ["Ga", 0.8333, 0.6667, 0.4911], ["Ga", 0.8333, 0.1667, 0.4911], ["N", 0.1667, 0.6667, 0.4774], ["N", 0.3333, 1.0, 0.4774], ["N", 0.1667, 0.1667, 0.4774], ["N", 0.3333, 0.5, 0.4774], ["N", 0.5, 0.8333, 0.4774], ["N", 0.5, 0.3333, 0.4774], ["N", 0.6667, 0.6667, 0.4774], ["N", 0.8333, 1.0, 0.4774], ["N", 0.6667, 0.1667, 0.4774], ["N", 0.8333, 0.5, 0.4774], ["N", 0.0, 0.8333, 0.4774], ["N", 1.0, 0.3333, 0.4774], ["Ga", 0.1667, 0.6667, 0.4353], ["Ga", 0.3333, 1.0, 0.4353], ["Ga", 0.1667, 0.1667, 0.4353], ["Ga", 0.3333, 0.5, 0.4353], ["Ga", 0.5, 0.8333, 0.4353], ["Ga", 0.5, 0.3333, 0.4353], ["Ga", 0.6667, 0.6667, 0.4353], ["Ga", 0.8333, 1.0, 0.4353], ["Ga", 0.6667, 0.1667, 0.4353], ["Ga", 0.8333, 0.5, 0.4353], ["Ga", 0.0, 0.8333, 0.4353], ["Ga", 1.0, 0.3333, 0.4353], ["N", 0.0, 0.5, 0.4216], ["N", 0.1667, 0.8333, 0.4216], ["N", 0.0, 0.0, 0.4216], ["N", 0.1667, 0.3333, 0.4216], ["N", 0.3333, 0.6667, 0.4216], ["N", 0.3333, 0.1667, 0.4216], ["N", 0.5, 0.5, 0.4216], ["N", 0.6667, 0.8333, 0.4216], ["N", 0.5, 0.0, 0.4216], ["N", 0.6667, 0.3333, 0.4216], ["N", 0.8333, 0.6667, 0.4216], ["N", 0.8333, 0.1667, 0.4216], ["Ga", 0.0, 0.5, 0.3796], ["Ga", 0.1667, 0.8333, 0.3796], ["Ga", 0.0, 0.0, 0.3796], ["Ga", 0.1667, 0.3333, 0.3796], ["Ga", 0.3333, 0.6667, 0.3796], ["Ga", 0.3333, 0.1667, 0.3796], ["Ga", 0.5, 0.5, 0.3796], ["Ga", 0.6667, 0.8333, 0.3796], ["Ga", 0.5, 0.0, 0.3796], ["Ga", 0.6667, 0.3333, 0.3796], ["Ga", 0.8333, 0.6667, 0.3796], ["Ga", 0.8333, 0.1667, 0.3796], ["N", 0.1667, 0.6667, 0.3658], ["N", 0.3333, 1.0, 0.3658], ["N", 0.1667, 0.1667, 0.3658], ["N", 0.3333, 0.5, 0.3658], ["N", 0.5, 0.8333, 0.3658], ["N", 0.5, 0.3333, 0.3658], ["N", 0.6667, 0.6667, 0.3658], ["N", 0.8333, 1.0, 0.3658], ["N", 0.6667, 0.1667, 0.3658], ["N", 0.8333, 0.5, 0.3658], ["N", 0.0, 0.8333, 0.3658], ["N", 1.0, 0.3333, 0.3658], ["H", 0.3333, 1.0, 0.3439], ["H", 0.1667, 0.1667, 0.3439], ["H", 0.3333, 0.5, 0.3439], ["H", 0.5, 0.8333, 0.3439], ["H", 0.6667, 0.6667, 0.3439], ["H", 0.6667, 0.1667, 0.3439], ["H", 0.8333, 0.5, 0.3439], ["H", 0.0, 0.8333, 0.3439], ["H", 1.0, 0.3333, 0.3439], ["Ga", 0.001, 0.4991, 0.0022], ["Ga", 0.1682, 0.8343, 0.9984], ["Ga", 0.9999, 0.002, 0.9983], ["Ga", 0.1684, 0.3345, 0.0011], ["Ga", 0.332, 0.6649, 0.0007], ["Ga", 0.3348, 0.1653, 0.0004], ["Ga", 0.5004, 0.4987, 0.0], ["Ga", 0.6652, 0.8319, 0.0008], ["Ga", 0.4986, 0.9979, 0.9999], ["Ga", 0.6715, 0.3338, 0.9993], ["Ga", 0.8282, 0.6615, 0.9993], ["Ga", 0.8308, 0.1661, 0.0013], ["N", 0.1677, 0.6691, 0.0139], ["N", 0.3325, 0.9973, 0.0138], ["N", 0.1689, 0.1657, 0.0138], ["N", 0.3352, 0.501, 0.0139], ["N", 0.4985, 0.8317, 0.0139], ["N", 0.5026, 0.3326, 0.0129], ["N", 0.6665, 0.6664, 0.0138], ["N", 0.832, 0.997, 0.014], ["N", 0.663, 0.1639, 0.0138], ["N", 0.8348, 0.5011, 0.0147], ["N", 0.9988, 0.8322, 0.0111], ["N", 0.9999, 0.3335, 0.015], ["Ga", 0.167, 0.6677, 0.0558], ["Ga", 0.3331, 0.9993, 0.0556], ["Ga", 0.1669, 0.1662, 0.0556], ["Ga", 0.3336, 0.5002, 0.0558], ["Ga", 0.4999, 0.8334, 0.0558], ["Ga", 0.5006, 0.3332, 0.0553], ["Ga", 0.6669, 0.6668, 0.0557], ["Ga", 0.8334, 0.9994, 0.0556], ["Ga", 0.666, 0.1664, 0.0556], ["Ga", 0.8332, 0.5002, 0.056], ["Ga", 0.9999, 0.8333, 0.0545], ["Ga", 1.0, 0.3334, 0.0563], ["N", 0.0, 0.5, 0.0695], ["N", 0.1667, 0.8333, 0.0695], ["N", 0.0, 0.0, 0.0695], ["N", 0.1667, 0.3333, 0.0695], ["N", 0.3333, 0.6667, 0.0695], ["N", 0.3333, 0.1667, 0.0695], ["N", 0.5, 0.5, 0.0695], ["N", 0.6667, 0.8333, 0.0695], ["N", 0.5, 0.0, 0.0695], ["N", 0.6667, 0.3333, 0.0695], ["N", 0.8333, 0.6667, 0.0695], ["N", 0.8333, 0.1667, 0.0695], ["Ga", 0.0, 0.5, 0.1116], ["Ga", 0.1667, 0.8333, 0.1116], ["Ga", 0.0, 0.0, 0.1116], ["Ga", 0.1667, 0.3333, 0.1116], ["Ga", 0.3333, 0.6667, 0.1116], ["Ga", 0.3333, 0.1667, 0.1116], ["Ga", 0.5, 0.5, 0.1116], ["Ga", 0.6667, 0.8333, 0.1116], ["Ga", 0.5, 0.0, 0.1116], ["Ga", 0.6667, 0.3333, 0.1116], ["Ga", 0.8333, 0.6667, 0.1116], ["Ga", 0.8333, 0.1667, 0.1116], ["N", 0.1667, 0.6667, 0.1253], ["N", 0.3333, 1.0, 0.1253], ["N", 0.1667, 0.1667, 0.1253], ["N", 0.3333, 0.5, 0.1253], ["N", 0.5, 0.8333, 0.1253], ["N", 0.5, 0.3333, 0.1253], ["N", 0.6667, 0.6667, 0.1253], ["N", 0.8333, 1.0, 0.1253], ["N", 0.6667, 0.1667, 0.1253], ["N", 0.8333, 0.5, 0.1253], ["N", 0.0, 0.8333, 0.1253], ["N", 1.0, 0.3333, 0.1253], ["Ga", 0.1667, 0.6667, 0.1674], ["Ga", 0.3333, 1.0, 0.1674], ["Ga", 0.1667, 0.1667, 0.1674], ["Ga", 0.3333, 0.5, 0.1674], ["Ga", 0.5, 0.8333, 0.1674], ["Ga", 0.5, 0.3333, 0.1674], ["Ga", 0.6667, 0.6667, 0.1674], ["Ga", 0.8333, 1.0, 0.1674], ["Ga", 0.6667, 0.1667, 0.1674], ["Ga", 0.8333, 0.5, 0.1674], ["Ga", 0.0, 0.8333, 0.1674], ["Ga", 1.0, 0.3333, 0.1674], ["N", 0.0, 0.5, 0.1811], ["N", 0.1667, 0.8333, 0.1811], ["N", 0.0, 0.0, 0.1811], ["N", 0.1667, 0.3333, 0.1811], ["N", 0.3333, 0.6667, 0.1811], ["N", 0.3333, 0.1667, 0.1811], ["N", 0.5, 0.5, 0.1811], ["N", 0.6667, 0.8333, 0.1811], ["N", 0.5, 0.0, 0.1811], ["N", 0.6667, 0.3333, 0.1811], ["N", 0.8333, 0.6667, 0.1811], ["N", 0.8333, 0.1667, 0.1811], ["Ga", 0.0, 0.5, 0.2232], ["Ga", 0.1667, 0.8333, 0.2232], ["Ga", 0.0, 0.0, 0.2232], ["Ga", 0.1667, 0.3333, 0.2232], ["Ga", 0.3333, 0.6667, 0.2232], ["Ga", 0.3333, 0.1667, 0.2232], ["Ga", 0.5, 0.5, 0.2232], ["Ga", 0.6667, 0.8333, 0.2232], ["Ga", 0.5, 0.0, 0.2232], ["Ga", 0.6667, 0.3333, 0.2232], ["Ga", 0.8333, 0.6667, 0.2232], ["Ga", 0.8333, 0.1667, 0.2232], ["N", 0.1667, 0.6667, 0.2369], ["N", 0.3333, 1.0, 0.2369], ["N", 0.1667, 0.1667, 0.2369], ["N", 0.3333, 0.5, 0.2369], ["N", 0.5, 0.8333, 0.2369], ["N", 0.5, 0.3333, 0.2369], ["N", 0.6667, 0.6667, 0.2369], ["N", 0.8333, 1.0, 0.2369], ["N", 0.6667, 0.1667, 0.2369], ["N", 0.8333, 0.5, 0.2369], ["N", 0.0, 0.8333, 0.2369], ["N", 1.0, 0.3333, 0.2369], ["H", 0.3333, 1.0, 0.2588], ["H", 0.1667, 0.1667, 0.2588], ["H", 0.3333, 0.5, 0.2588], ["H", 0.5, 0.8333, 0.2588], ["H", 0.6667, 0.6667, 0.2588], ["H", 0.6667, 0.1667, 0.2588], ["H", 0.8333, 0.5, 0.2588], ["H", 0.0, 0.8333, 0.2588], ["H", 1.0, 0.3333, 0.2588], ["O", 0.0092, 0.5326, 0.9622], ["O", 0.0624, 0.6118, 0.78], ["O", 0.3161, 0.1179, 0.6394], ["O", 0.3593, 0.2723, 0.6886], ["Ta", 0.8909, 0.6384, 0.8841], ["O", 0.6769, 0.8547, 0.6422], ["O", 0.1685, 0.071, 0.8503], ["O", 0.8111, 0.4125, 0.7577], ["Ta", 0.531, 0.8577, 0.9341], ["Ta", 0.4299, 0.0392, 0.7307], ["Ta", 0.2327, 0.7712, 0.7865], ["O", 0.4308, 0.4508, 0.8466], ["O", 0.4386, 0.4907, 0.7885], ["Ge", 0.7424, 0.5216, 0.7606], ["Ge", 0.4716, 0.4424, 0.6758], ["O", 0.1475, 0.3185, 0.6398], ["O", 0.0164, 0.1248, 0.8108], ["O", 0.2058, 0.8936, 0.8097], ["O", 0.5012, 0.8309, 0.6879], ["O", 0.0155, 0.8194, 0.8754], ["O", 0.473, 0.4922, 0.641], ["O", 0.8441, 0.1665, 0.9627], ["O", 0.7582, 0.8185, 0.7775], ["O", 0.9257, 0.8576, 0.8245], ["Ge", 0.743, 0.2043, 0.7179], ["O", 0.4866, 0.9734, 0.9597], ["O", 0.5273, 0.4613, 0.9029], ["O", 0.1975, 0.0265, 0.9091], ["O", 0.5033, 0.5067, 0.9609], ["O", 0.5019, 0.6925, 0.9142], ["O", 0.7181, 0.3439, 0.9614], ["O", 0.3483, 0.7101, 0.8015], ["Ta", 0.06, 0.256, 0.7306], ["O", 0.6392, 0.4823, 0.6878], ["O", 0.8445, 0.678, 0.7426], ["O", 0.3067, 0.6637, 0.6438], ["O", 0.0313, 0.3208, 0.8572], ["O", 0.1538, 0.3327, 0.9623], ["O", 0.9278, 0.3293, 0.801], ["Ge", 0.0736, 0.9974, 0.8814], ["O", 0.534, 0.0166, 0.6411], ["O", 0.9689, 0.069, 0.7414], ["Ge", 0.9704, 0.4257, 0.7686], ["Ge", 0.2904, 0.1018, 0.6753], ["O", 0.2827, 0.1848, 0.7964], ["O", 0.3103, 0.6665, 0.9605], ["O", 0.7617, 0.1939, 0.8796], ["Ta", 0.3789, 0.5643, 0.8219], ["O", 0.569, 0.4185, 0.7505], ["O", 0.6094, 0.0847, 0.743], ["O", 0.3385, 0.8336, 0.9165], ["Ta", 0.9485, 0.8472, 0.6735], ["O", 0.9881, 0.6432, 0.9204], ["O", 0.5051, 0.1321, 0.9122], ["Ge", 0.0397, 0.2886, 0.8198], ["O", 0.1929, 0.8429, 0.9574], ["O", 0.0416, 0.2407, 0.691], ["O", 0.414, 0.5443, 0.6941], ["Ge", 0.6867, 0.3563, 0.6793], ["O", 0.2483, 0.3054, 0.7422], ["Ge", 0.0027, 0.186, 0.9505], ["Ta", 0.3338, 0.0163, 0.9331], ["O", 0.6292, 0.8081, 0.9608], ["O", 0.2719, 0.5859, 0.8527], ["O", 0.6667, 0.3298, 0.643], ["O", 0.5839, 0.1999, 0.7007], ["O", 0.8452, 0.85, 0.7043], ["O", 0.9837, 0.0168, 0.644], ["Ta", 0.6037, 0.6101, 0.9294], ["O", 0.004, 0.0315, 0.9593], ["O", 0.0452, 0.9239, 0.7718], ["O", 0.1562, 0.5387, 0.9064], ["O", 0.8343, 0.3703, 0.6968], ["O", 0.8849, 0.2476, 0.7419], ["O", 0.3476, 0.1356, 0.9614], ["Ta", 0.7475, 0.7258, 0.8138], ["O", 0.3864, 0.1553, 0.7488], ["O", 0.1142, 0.4347, 0.7502], ["O", 0.8536, 0.7301, 0.642], ["O", 0.9904, 0.5576, 0.8646], ["Ge", 0.1097, 0.4969, 0.8696], ["O", 0.7709, 0.4279, 0.9079], ["Ta", 0.385, 0.325, 0.7675], ["O", 0.6856, 0.9798, 0.9128], ["Ge", 0.3706, 0.661, 0.679], ["O", 0.1162, 0.0068, 0.687], ["O", 0.2067, 0.4089, 0.8089], ["O", 0.5821, 0.3022, 0.8641], ["Ge", 0.0023, 0.1835, 0.6554], ["O", 0.7328, 0.5902, 0.8551], ["Ge", 0.842, 0.5005, 0.945], ["Ta", 0.1774, 0.6679, 0.9351], ["O", 0.7763, 0.6873, 0.9083], ["O", 0.7407, 0.5695, 0.7967], ["Ge", 0.5617, 0.4503, 0.866], ["O", 0.5828, 0.7139, 0.8273], ["O", 0.9998, 0.5155, 0.6422], ["O", 0.3398, 0.994, 0.6941], ["O", 0.8374, 0.1529, 0.6423], ["Ge", 0.8431, 0.1055, 0.8952], ["Ta", 0.8916, 0.8692, 0.7482], ["Ta", 0.1194, 0.0222, 0.8106], ["O", 0.9155, 0.0052, 0.8804], ["Ge", 0.6529, 0.256, 0.8932], ["O", 0.9911, 0.2213, 0.9142], ["Ta", 0.1099, 0.6653, 0.6652], ["Ta", 0.6405, 0.9721, 0.6641], ["O", 0.1667, 0.82, 0.6415], ["O", 0.7878, 0.6178, 0.9599], ["O", 0.7524, 0.0782, 0.6953], ["O", 0.3184, 0.8685, 0.7524], ["O", 0.9982, 0.7135, 0.6877], ["O", 0.2151, 0.6373, 0.6946]]}, "definitions": "The barrier for holes is the channel's valence edge less the insulator's, and that for electrons is the insulator's conduction edge less the channel's. By our own rule, the glass's valence edge passes over one filled level for every 20 anions, which in oxides usually puts it 0.2 to 0.7 eV under the highest, and with nitrogen can put it further. Its conduction edge passes over up to as many empty levels that are spread over fewer than ten atoms.", "run_times": ["r²SCAN and HSE06 on the channel's crystal (4 atoms): 11 s on 16 vCPUs (Intel Xeon).", "melt, quench and vibrations of the glass with PET-MAD, 6 runs (104 atoms): 2,083 to 2,254 s each on 4 vCPUs (AMD EPYC).", "r²SCAN relaxation of the glass in the DFT code, 6 runs (104 atoms): 156 to 1,776 s each on 16 vCPUs (AMD EPYC, Intel Xeon).", "levels of the glass in the DFT code, once with HSE06 and twice with dielectric-dependent PBE0, 6 runs (104 atoms): 282 to 1,200 s each on 16 vCPUs (AMD EPYC, Intel Xeon).", "melt and quench of the insulator on the channel with PET-MAD, 10 runs (281 atoms): 874 to 1,726 s each on 16 vCPUs (AMD EPYC, Intel Xeon).", "r²SCAN relaxation of the stack in the DFT code, 10 runs (371 atoms): 359 to 743 s each on 16 vCPUs (AMD EPYC, Intel Xeon)."]}